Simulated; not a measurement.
{"formula": "TaV2", "space_group": "Fd-3m", "property": "relaxed structure and ground state", "method": {"name": "PBE0", "program": "dft", "in_general": "The crystal is relaxed with density functional theory in a plane-wave PAW code, using PBE0, a hybrid functional with a quarter of exact exchange, with spin. DFT starts from a learned potential's guess (PET-MAD or PET-OMat) where that lies near the starting structure, and from the starting structure too where the guess goes far. A few collinear magnetic orders are tried wherever a moment survives, and the relaxation keeps the starting symmetry unless such an order lowers it. All this is at 0 K, for perfectly ordered crystals, without zero-point energy, spin–orbit coupling, a Hubbard U or long-range dispersion forces. Here r²SCAN relaxes each crystal first and searches its magnetic orders. PBE0 then relaxes it again on a coarser k-mesh, and its energy is corrected to the usual mesh by the change that r²SCAN shows between the two. In HSE06, where we tested it, that leaves an error of about 2 meV per atom in an insulator, and up to 20 in a metal. Where both functionals give a crystal no moments and a gap of over 0.15 eV, and r²SCAN shows that the coarser mesh displaces its structure, that is corrected in the same way."}, "notes": ["PBE0 began from r²SCAN's result, and ran on a coarser k-mesh. Its energy is corrected to the usual mesh by the change that r²SCAN shows between the two, which in a metal leaves it uncertain by 5 to 20 meV per atom."], "values": {"volume_Å3_per_atom": 14.76, "density_g_per_cm3": 10.61, "formation_energy_eV_per_atom": -0.17, "band_gap_eV": 0.0, "magnetic_order": "none"}, "structure": {"origin_choice": 2, "cell": {"a": 7.076}, "sites": [["Ta", "8a", 0.125, 0.125, 0.125], ["V", "16d", 0.5, 0.5, 0.5]], "relaxed_in": "PBE0", "starting_structure": "a measured one from the Crystallography Open Database", "before_relaxation": {"space_group": "Fd-3m", "origin_choice": 2, "cell": {"a": 7.16}, "sites": [["Ta", "8a", 0.125, 0.125, 0.125], ["V", "16d", 0.5, 0.5, 0.5]]}}, "measured": ["Measured at an unlisted temperature: a = 7.160 Å (Vestnik Moskovskogo Universiteta, Khimiya 11, 696, 1970; COD 1527465). The relaxed volume is 3.5% smaller."], "notes_on_the_results": {"notes": ["Relaxed TaV₂: space group Fd-3m, 6 atoms in the primitive cell, 14.76 Å³ per atom, 10.61 g/cm³", "Neighbours: Ta has 12 V at 2.93 Å and 4 Ta at 3.06 Å. V has 6 V at 2.50 Å and 6 Ta at 2.93 Å [icosahedron].", "Formation energy: −0.170 eV per atom, from bcc Ta (space group Im-3m) and bcc V (space group Im-3m, ferromagnetic in the lowest state that our search found in PBE0, unlike the real metal).", "Magnetism: no moments. No lower state with moments came from a search in r²SCAN, or from a start with high spins in PBE0.", "r²SCAN had relaxed the crystal to 14.91 Å³ per atom.", "Band gap (PBE0): none, so it is a metal."]}, "run_times": {"this_calculation": ["r²SCAN single point, 14 runs: from 4 s (6 atoms, 5×5×5 k-mesh, spin-polarised) to 24 s (12 atoms, 256 k-points, spin-polarised, light settings) on 4 vCPUs, summing to 2.4 min.", "r²SCAN relaxation, 2 runs (6 atoms, 432 k-points, spin-polarised, 2 steps): 6 to 8 s each on 4 vCPUs (Intel Xeon).", "PBE0 single point, 3 runs (6 atoms, 5×5×5 k-mesh): from 14 s to 91 s (spin-polarised) on 16 vCPUs, summing to 2.2 min.", "PBE0 relaxation (6 atoms, 5×5×5 k-mesh, 4 steps): 39 s on 16 vCPUs (AMD EPYC).", "Together these used 57 vCPU-minutes."]}}